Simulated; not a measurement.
{"material": "amorphous SiO₂/largely crystalline HfO₂ with an oxide layer of U, at 3.6×10¹⁴ cations/cm²", "family": "thinner and thicker dipole layers between amorphous silica and largely crystalline hafnia", "design": {"dopant": "U", "codopant": null, "share": 50, "cations": 4}, "added_cations_1e14_per_cm2": {"U": 3.63}, "method": "Learned potentials made this structure. NEP89 quenched the two films, and PET-MAD relaxed them, and then, with every mass set to 25 u, melted the middle of the stack at 5000 K, held it at 3200 K for 4.5 ps, cooled it to 1400 K in 9 ps and then to 100 K, and relaxed it. r²SCAN at 500 eV (PAW, Γ point, dipole correction) then relaxed it for up to 12 steps, towards 0.12 eV/Å. Atoms tagged 0 stayed where the potentials put them, and those tagged 2 moved as one body. The undoped stacks' and crystalline oxides' values were calculated beforehand in the DFT code, with the same PAW files. A threshold shift is the vacuum step of a blank, which is the same stack with a layer of HfO₂, less this stack's. The blank's layer has as many cations as this one. What HSE06 adds to the blank is taken from a blank with eight. No cell was tested for whether bonds still join the silica to the hafnia.", "check_against_measurements": "At this dose the method failed its check. With La, Al and Y, mean shifts from the blank were 0.165 V off, where predicting no shift gives 0.166, though the three came out in the measured order. From the stack with no layer, which wasn't the check's zero, they were 0.05 V off. The measured values were interpolated or scaled from other doses, and the other elements and quantities are unchecked at this one. No measured shift was compared for U.", "limits": "There is no silicon channel, gate metal or fixed charge, and the layer was put at the interface by hand. The potentials have no explicit long-range electrostatics. PET-MAD's energies favour large dipoles more than r²SCAN's do, so it probably exaggerates differences between layers. The slab's free faces can set its gap. The melt's height is fixed by an assumed volume for each oxide, which the added thickness mostly repeats.", "note": "This is one small glass. Its step scatters from glass to glass by 0.6 to 1.2 V, depending on the layer, so only the mean of many is a prediction. A state's shares are as the DFT code divides it among the atoms, and another division would give other shares.", "zero_of_the_shifts": "The blank only adds HfO₂ to HfO₂, which should shift nothing, yet its vacuum step lies 0.21 ± 0.05 V from that of the stack with no layer, for an unknown cause. So the zero of these shifts is unsure by about that much, and those from the blank were mostly more negative than the measured ones.", "threshold_shift_of_all_cells_V": {"mean": -0.295, "standard_error": 0.068, "cells": 122, "mean_from_the_stack_with_no_layer": -0.094}, "r2SCAN": {"vacuum_step_hafnia_less_silica_eV": -0.104, "slab_gap_eV": 0.493, "highest_filled_state_shares": {"O": 0.95, "Si": 0.0, "Hf": 0.05, "U": 0.0}, "lowest_empty_state_shares": {"O": 0.12, "Si": 0.01, "Hf": 0.0, "U": 0.88}, "threshold_shift_V": -0.41, "largest_force_left_eV_per_angstrom": 0.048, "dopants": {"U": {"effective_coordination_number": 4.37, "oxygen_bond_angstrom": 2.012, "share_of_its_oxygens_on_Si": 0.53, "share_of_its_oxygens_on_Hf": 0.26}}, "Si_O_Si_bridges": 40, "oxygens_on_one_Si": 16, "O_O_bonds": 0}, "structure_from_the_learned_potentials": {"cell_angstrom": [10.5, 10.5, 29.0], "elements": "O O O Si O O Si O O Si Si Si O O Si Si O Si O Si O Si Si Si O O Si O Si O O O Si Si O O Si O O Si O O Si O O O O O O O O O O Si O Si Si O O Si O O O O O O O O Si O O O O Hf Hf O O O O O O O O Hf Hf O O Hf O O O Hf O O O O Hf Hf O O O O Hf O Hf O O O Hf O Hf Hf O O O O O Hf Hf Hf O O O Hf Hf O O Hf O Hf O O O Hf O Hf O O O O Hf O Hf O O O O U O O U O O O U U O O O O", "tags": "0110111100111100010000100000110111010111101111010000110011100111100010102121122122212112121111111122221112222122121112211221221112222211211222111111111111111111", "positions_angstrom": [[9.99, 1.163, 5.588], [6.451, 1.275, 10.833], [6.163, 7.587, 12.471], [6.334, 0.602, 7.378], [10.233, 8.224, 9.544], [2.666, 4.477, 10.804], [7.176, 6.503, 11.911], [9.622, 6.316, 15.704], [8.33, 4.993, 8.081], [7.31, 4.896, 9.345], [0.088, 1.641, 9.462], [3.704, 7.625, 9.576], [8.057, 9.727, 11.074], [0.572, 2.956, 10.301], [10.016, 8.405, 7.969], [2.273, 7.023, 7.198], [2.165, 5.665, 6.3], [9.422, 9.635, 14.995], [5.89, 4.426, 8.665], [10.462, 2.546, 6.378], [2.137, 4.033, 8.37], [7.879, 7.685, 6.155], [3.848, 3.264, 13.379], [8.198, 4.75, 6.464], [9.816, 9.944, 7.468], [5.176, 10.099, 6.826], [4.969, 8.501, 7.048], [7.59, 0.715, 6.36], [5.092, 0.998, 11.68], [6.973, 6.178, 10.312], [8.616, 7.689, 7.593], [3.872, 0.718, 10.579], [1.394, 1.513, 13.202], [8.896, 8.938, 12.163], [2.608, 6.528, 8.724], [8.018, 3.893, 10.41], [9.007, 10.452, 6.143], [4.025, 3.035, 14.941], [4.045, 4.857, 12.919], [7.659, 0.488, 10.146], [1.936, 0.265, 12.242], [3.49, 7.952, 6.604], [3.296, 5.636, 11.731], [10.136, 5.066, 12.18], [9.096, 1.233, 9.942], [5.209, 10.22, 12.646], [8.546, 9.016, 5.392], [7.706, 5.733, 17.542], [6.987, 0.029, 8.743], [0.841, 7.789, 7.248], [8.214, 6.169, 5.621], [1.482, 3.083, 6.017], [2.053, 6.586, 12.221], [7.187, 9.523, 16.804], [6.249, 7.796, 6.31], [5.566, 3.624, 7.266], [1.458, 4.216, 9.794], [9.231, 0.731, 15.262], [1.251, 0.508, 9.706], [2.477, 4.132, 6.785], [10.492, 2.224, 7.96], [7.479, 5.322, 12.981], [4.174, 6.659, 10.788], [2.748, 8.857, 10.213], [2.338, 2.806, 12.991], [5.664, 2.043, 7.578], [4.088, 3.887, 6.638], [4.992, 8.235, 8.637], [2.445, 10.462, 10.708], [6.736, 4.058, 6.217], [0.446, 5.508, 9.767], [9.41, 3.754, 6.034], [3.513, 0.444, 21.595], [4.553, 4.648, 19.651], [2.101, 5.7, 22.08], [6.576, 3.994, 15.789], [10.394, 1.972, 12.868], [8.722, 2.202, 23.559], [8.724, 9.198, 23.56], [7.727, 2.346, 12.836], [0.986, 0.451, 21.794], [6.237, 3.952, 21.795], [0.664, 9.201, 23.606], [7.746, 7.339, 19.107], [10.018, 0.45, 23.187], [1.554, 6.676, 17.756], [1.22, 9.436, 17.338], [2.102, 9.2, 22.08], [3.866, 0.233, 15.103], [8.723, 5.702, 23.562], [3.994, 8.148, 15.015], [8.03, 4.072, 18.842], [6.572, 8.254, 17.655], [4.629, 6.496, 18.881], [3.395, 3.85, 18.31], [9.961, 4.49, 19.119], [7.783, 5.513, 15.453], [4.953, 7.246, 16.627], [8.765, 7.445, 21.602], [3.472, 9.198, 23.553], [8.766, 0.446, 21.604], [0.663, 2.201, 23.607], [0.002, 7.567, 16.858], [10.17, 0.65, 18.742], [1.347, 4.078, 18.934], [6.238, 0.453, 21.794], [3.512, 3.948, 21.596], [0.984, 3.95, 21.792], [4.765, 7.45, 23.181], [7.652, 2.266, 19.926], [7.353, 9.202, 22.087], [2.1, 2.202, 22.079], [7.536, 9.204, 19.984], [5.911, 2.201, 23.608], [3.664, 8.556, 17.568], [4.239, 5.505, 16.327], [8.681, 8.972, 16.305], [4.765, 0.45, 23.18], [10.018, 3.95, 23.186], [8.343, 0.493, 19.425], [9.53, 7.702, 18.556], [0.987, 7.45, 21.793], [6.238, 7.452, 21.796], [4.838, 3.718, 16.599], [4.765, 3.95, 23.181], [5.912, 5.7, 23.609], [7.345, 0.301, 17.729], [5.572, 8.773, 13.966], [2.691, 0.937, 17.58], [7.352, 2.202, 22.086], [3.47, 2.199, 23.55], [3.472, 5.702, 23.551], [0.665, 5.699, 23.606], [10.017, 7.45, 23.186], [2.101, 9.173, 19.932], [2.803, 7.447, 19.094], [3.514, 7.446, 21.595], [1.73, 2.316, 19.902], [0.936, 3.462, 16.963], [8.762, 3.949, 21.604], [7.352, 5.701, 22.088], [5.912, 9.203, 23.608], [1.566, 0.449, 19.122], [2.357, 5.569, 19.98], [9.202, 3.855, 14.688], [6.347, 9.791, 15.484], [0.024, 8.821, 12.064], [8.914, 3.598, 12.428], [6.46, 7.057, 15.197], [0.355, 8.916, 15.065], [2.585, 9.969, 16.078], [5.895, 3.762, 18.517], [4.829, 2.378, 12.46], [8.642, 7.34, 11.854], [0.349, 7.005, 11.125], [10.133, 2.436, 15.922], [1.347, 1.158, 14.82], [8.756, 2.869, 17.255], [8.506, 9.329, 13.667], [7.232, 5.617, 20.023]]}, "structure_after_r2SCAN": {"cell_angstrom": [10.5, 10.5, 29.0], "elements": "O O O Si O O Si O O Si Si Si O O Si Si O Si O Si O Si Si Si O O Si O Si O O O Si Si O O Si O O Si O O Si O O O O O O O O O O Si O Si Si O O Si O O O O O O O O Si O O O O Hf Hf O O O O O O O O Hf Hf O O Hf O O O Hf O O O O Hf Hf O O O O Hf O Hf O O O Hf O Hf Hf O O O O O Hf Hf Hf O O O Hf Hf O O Hf O Hf O O O Hf O Hf O O O O Hf O Hf O O O O U O O U O O O U U O O O O", "tags": "0110111100111100010000100000110111010111101111010000110011100111100010102121122122212112121111111122221112222122121112211221221112222211211222111111111111111111", "positions_angstrom": [[9.99, 1.163, 5.588], [6.431, 1.407, 10.746], [6.109, 7.641, 12.365], [6.334, 0.602, 7.378], [10.248, 8.209, 9.552], [2.505, 4.66, 10.817], [7.126, 6.56, 11.833], [9.572, 6.514, 15.445], [8.33, 4.993, 8.081], [7.31, 4.896, 9.345], [0.062, 1.691, 9.47], [3.69, 7.663, 9.557], [8.053, 9.79, 10.99], [0.544, 3.025, 10.276], [10.016, 8.405, 7.969], [2.273, 7.023, 7.198], [2.165, 5.665, 6.3], [9.286, 9.833, 14.835], [5.89, 4.426, 8.665], [10.462, 2.546, 6.378], [2.137, 4.033, 8.37], [7.879, 7.685, 6.155], [3.755, 3.33, 13.289], [8.198, 4.75, 6.464], [9.816, 9.944, 7.468], [5.176, 10.099, 6.826], [4.969, 8.501, 7.048], [7.59, 0.715, 6.36], [5.039, 1.116, 11.538], [6.95, 6.201, 10.251], [8.616, 7.689, 7.593], [3.815, 0.837, 10.448], [1.306, 1.575, 13.069], [8.867, 8.992, 12.077], [2.608, 6.528, 8.724], [8.032, 3.937, 10.448], [9.007, 10.452, 6.143], [3.963, 3.116, 14.844], [3.966, 4.93, 12.876], [7.634, 0.57, 10.113], [1.942, 0.308, 12.195], [3.49, 7.952, 6.604], [3.24, 5.768, 11.726], [10.206, 5.282, 12.144], [9.05, 1.334, 9.909], [5.175, 10.301, 12.436], [8.546, 9.016, 5.392], [7.651, 6.045, 17.353], [6.987, 0.029, 8.743], [0.841, 7.789, 7.248], [8.214, 6.169, 5.621], [1.482, 3.083, 6.017], [2.059, 6.816, 12.184], [7.064, 9.795, 16.631], [6.249, 7.796, 6.31], [5.566, 3.624, 7.266], [1.39, 4.293, 9.743], [9.071, 0.933, 15.068], [1.194, 0.536, 9.696], [2.477, 4.132, 6.785], [10.492, 2.224, 7.96], [7.483, 5.381, 12.895], [4.172, 6.705, 10.764], [2.767, 8.927, 10.151], [2.239, 2.881, 12.892], [5.664, 2.043, 7.578], [4.088, 3.887, 6.638], [4.992, 8.235, 8.637], [2.432, 10.512, 10.648], [6.736, 4.058, 6.217], [0.34, 5.56, 9.635], [9.41, 3.754, 6.034], [3.32, 0.826, 21.282], [4.459, 4.982, 19.423], [1.907, 6.083, 21.767], [6.55, 4.188, 15.593], [10.308, 1.926, 12.595], [8.528, 2.584, 23.246], [8.53, 9.58, 23.248], [7.636, 2.422, 12.857], [0.792, 0.834, 21.481], [6.043, 4.335, 21.482], [0.47, 9.584, 23.293], [7.766, 7.725, 18.949], [9.824, 0.833, 22.874], [1.538, 6.958, 17.434], [1.158, 9.686, 17.11], [1.908, 9.583, 21.767], [3.725, 0.409, 14.729], [8.529, 6.085, 23.249], [3.929, 8.336, 14.843], [7.962, 4.434, 18.73], [6.487, 8.548, 17.521], [4.498, 6.813, 18.621], [3.311, 4.167, 18.085], [9.891, 4.896, 18.821], [7.704, 5.757, 15.346], [4.904, 7.468, 16.496], [8.572, 7.828, 21.289], [3.278, 9.581, 23.24], [8.572, 0.828, 21.29], [0.47, 2.584, 23.294], [-0.064, 7.783, 16.612], [10.122, 1.117, 18.193], [1.27, 4.427, 18.69], [6.044, 0.836, 21.481], [3.319, 4.33, 21.284], [0.791, 4.333, 21.479], [4.572, 7.833, 22.868], [7.548, 2.589, 19.632], [7.16, 9.584, 21.774], [1.906, 2.584, 21.766], [7.511, 9.615, 19.684], [5.718, 2.583, 23.295], [3.62, 8.874, 17.344], [4.244, 5.725, 16.089], [8.56, 9.21, 16.156], [4.571, 0.832, 22.867], [9.824, 4.332, 22.873], [8.321, 0.877, 19.113], [9.543, 7.998, 18.345], [0.793, 7.832, 21.48], [6.045, 7.835, 21.483], [4.808, 3.938, 16.425], [4.572, 4.333, 22.868], [5.718, 6.083, 23.296], [7.267, 0.632, 17.468], [5.525, 8.913, 13.808], [2.701, 1.179, 17.266], [7.158, 2.584, 21.773], [3.277, 2.581, 23.237], [3.279, 6.084, 23.238], [0.472, 6.082, 23.293], [9.824, 7.832, 22.873], [1.952, 9.539, 19.636], [2.687, 7.8, 18.848], [3.321, 7.829, 21.282], [1.586, 2.641, 19.594], [0.85, 3.626, 16.78], [8.569, 4.332, 21.29], [7.159, 6.084, 21.775], [5.718, 9.585, 23.295], [1.524, 0.787, 18.764], [2.213, 5.945, 19.696], [9.301, 3.836, 14.529], [6.203, 10.012, 15.318], [-0.008, 8.812, 12.036], [8.883, 3.618, 12.438], [6.422, 7.295, 15.061], [0.224, 9.137, 14.875], [2.548, 10.127, 15.812], [5.819, 4.094, 18.321], [4.741, 2.474, 12.342], [8.588, 7.399, 11.773], [0.27, 6.945, 11.133], [10.062, 2.45, 15.975], [1.191, 1.297, 14.704], [8.663, 3.196, 17.089], [8.375, 9.43, 13.537], [7.073, 6.002, 19.747]]}, "run_times": ["melt and quench of 2 cells with the learned potential PET-MAD, 64 runs (160 atoms): 1,976 to 4,891 s each on 4 vCPUs (AMD EPYC, Intel Xeon).", "r²SCAN relaxation, 128 runs (160 atoms): 357 to 4,882 s each on 16 vCPUs (AMD EPYC, Intel Xeon).", "HSE06 single point, 4 runs (160 atoms): 571 to 777 s each on 16 vCPUs (AMD EPYC)."]}